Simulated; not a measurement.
{"formula": "Pd(SO4)2", "space_group": "C2/m", "property": "Seebeck coefficient against doping and temperature", "of": {"carriers": "holes"}, "method": {"name": "Boltzmann equation at a constant relaxation time, on r²SCAN's bands with spin–orbit coupling and without rVV10", "program": "The DFT code and BoltzTraP2 26.3.1", "known_error": "In our only tests with gaps over 1 eV in r²SCAN, on three oxides and TiCoSb, whose gaps reach 2.2 eV, it fell short of all 14 measured coefficients, typically by a third."}, "notes": ["BoltzTraP2 interpolated the bands from 162 k-points that symmetry leaves distinct, and misses further points near the edges by about 1 meV.", "Each mass is that of one parabolic band with as many holes and the same conductivity or Seebeck coefficient.", "While one sign of carrier conducts, the coefficient depends on how the relaxation time changes with energy, and not on its length. The second set of values has scattering in proportion to the density of states, which in doped crystals missed measurements by more, nearly always falling short, and sometimes had the wrong sign.", "Doping only moves the Fermi level in the static crystal's bands, which is crude at 10²¹ per cm³. Phonon drag and polarons are left out, and whether the crystal can be so doped or so heated isn't calculated.", "The remaining notes are on the crystal's structure and ground state.", "In our tests on compounds of Rh, Ir, Pd, Pt or Au with oxygen or a halogen, the gap in r²SCAN+rVV10 was typically 30 to 50% narrower than HSE06's, which may itself be too wide."], "caution": "Some of these results are doubtful; see the notes after them.", "values": {"net_doping_per_cm3": [1e+18, 1e+19, 1e+20, 1e+21], "seebeck_coefficient_microvolt_per_K": {"300 K": [801, 603, 404, 201], "600 K": [828, 630, 431, 228], "900 K": [839, 654, 456, 256]}, "seebeck_coefficient_with_scattering_by_density_of_states_microvolt_per_K": {"300 K": [832, 633, 435, 236], "600 K": [845, 646, 447, 242], "900 K": [832, 653, 455, 251]}, "seebeck_coefficient_by_axis_microvolt_per_K": {"best conducting": {"300 K": [804, 606, 407, 203], "600 K": [829, 630, 432, 228], "900 K": [842, 654, 455, 255]}, "second": {"300 K": [743, 545, 347, 148], "600 K": [807, 609, 411, 216], "900 K": [746, 678, 482, 290]}, "third": {"300 K": [751, 553, 354, 157], "600 K": [806, 607, 409, 212], "900 K": [772, 667, 470, 277]}}, "conductivity_over_relaxation_time_1e18_per_ohm_m_s": {"300 K": [0.0036, 0.036, 0.36, 3.6], "600 K": [0.0034, 0.034, 0.34, 3.4], "900 K": [0.0033, 0.032, 0.32, 3.2]}, "conductivity_over_relaxation_time_by_axis_1e18_per_ohm_m_s": {"best conducting": {"300 K": [0.01, 0.1, 1.0, 10], "600 K": [0.01, 0.1, 1.0, 9.9], "900 K": [0.0095, 0.094, 0.93, 9.2]}, "second": {"300 K": [0.00033, 0.0033, 0.033, 0.27], "600 K": [0.00023, 0.0023, 0.023, 0.21], "900 K": [0.00023, 0.0022, 0.022, 0.21]}, "third": {"300 K": [0.00019, 0.0019, 0.019, 0.16], "600 K": [0.00014, 0.0014, 0.013, 0.13], "900 K": [0.00013, 0.0012, 0.012, 0.12]}}, "undoped_seebeck_coefficient_microvolt_per_K": {"900 K": 41}, "undoped_seebeck_coefficient_with_scattering_by_density_of_states_microvolt_per_K": {"900 K": -127}, "undoped_seebeck_coefficient_by_axis_microvolt_per_K": {"best conducting": {"900 K": 211}, "second": {"900 K": -786}, "third": {"900 K": -722}}, "undoped_conductivity_over_relaxation_time_1e18_per_ohm_m_s": {"900 K": 0.00053}, "undoped_conductivity_over_relaxation_time_by_axis_1e18_per_ohm_m_s": {"best conducting": {"900 K": 0.0013}, "second": {"900 K": 0.0002}, "third": {"900 K": 8.2e-05}}, "undoped_carriers_of_each_sign_per_cm3": {"900 K": 8.3e+16}, "fermi_level_below_the_valence_band_top_eV": {"300 K": [-0.19, -0.13, -0.07, 0.0], "600 K": [-0.41, -0.29, -0.17, -0.04], "900 K": [-0.64, -0.46, -0.28, -0.09]}, "conductivity_mass_in_electron_masses": {"300 K": [7.9, 7.9, 7.9, 7.9], "600 K": [8.2, 8.2, 8.2, 8.2], "900 K": [8.7, 8.7, 8.7, 8.9]}, "seebeck_mass_in_electron_masses": {"300 K": [11, 11, 11, 9.7], "600 K": [6.7, 6.7, 6.6, 6.1], "900 K": [5.4, 5.4, 5.4, 5.1]}, "highest_power_factor_over_relaxation_time_1e10_W_per_m_K2_s": {"300 K": 14, "600 K": 18, "900 K": 21}, "doping_at_that_power_factor_per_cm3": {"300 K": 1e+21, "600 K": 1e+21, "900 K": 1e+21}, "seebeck_coefficient_at_that_power_factor_microvolt_per_K": {"300 K": 201, "600 K": 228, "900 K": 256}, "gap_of_these_bands_eV": 1.59}, "structure": {"cell": {"a": 9.518, "b": 6.59, "c": 4.55, "beta": 100.8}, "sites": [["Pd", "2a", 0, 0, 0], ["S", "4i", 0.1966, 0, 0.6576], ["O", "4i", 0.1748, 0, 0.321], ["O", "4i", 0.3467, 0, 0.7636], ["O", "8j", 0.115, 0.1754, 0.7654]], "relaxed_in": "r²SCAN+rVV10", "starting_structure": "a calculated one from the Alexandria database"}, "ground_state": {"method": "r²SCAN+rVV10", "program": "dft", "energy_above_hull_meV_per_atom": 0, "magnetic_order": "none"}, "notes_on_the_results": {"notes": ["The undoped crystal's own electrons and holes change the coefficient by 10 μV/K or more up to 10¹⁸ per cm³ at 900 K, and the second set's often at heavier doping and lower temperature too. Those values hang on the gap, and on giving electrons and holes the same relaxation time. r²SCAN usually makes a gap too narrow. HSE06 gives these bands a gap of 2.83 eV.", "The holes are so heavy that they may hop rather than move in bands, which the calculation assumes.", "The bands have a gap of 1.59 eV, against a gap of 1.59 eV without spin–orbit coupling.", "Within 0.3 eV of their top, the valence bands have maxima at Γ (one valley) and at a point near k = (0.33, 0, 0.25) (2 valleys, 0.26 eV lower). Here k is in the reciprocal axes of the conventional cell. Valleys with a barrier of under 15 meV between them count as one.", "The undoped values hang on the gap, and the coefficient above all on the assumption that electrons and holes have the same relaxation time. At 900 K the two sets disagree even in its sign, so the bands alone don't settle it. At 900 K they hold only for a perfect crystal, since a real one's defects can outnumber so few carriers. At 900 K the coefficient can be tens of μV/K off, since the sums count no state over 18 kT from the Fermi level. At 300 and 600 K the gap is too wide for the sums to give them.", "The values without an axis are for grains of all orientations side by side. In so low a symmetry the axes are the conductivity's principal ones, which are found anew at each doping and temperature. It can conduct under 5% as well along the second and along the third as it does at best, so the coefficient there is of little use.", "The highest power factor is sought among the dopings of 10¹⁷ to 10²¹ per cm³ that give the coefficient the carriers' own sign, and leave the Fermi level within 0.5 eV of the gap. At 300, 600 and 900 K it is still rising at one of those limits.", "The remaining notes are on the crystal's structure and ground state.", "Learned potentials relaxed some other structures of this formula and put them higher, and DFT didn't calculate them, so one may still be lower."]}, "run_times": {"this_property": ["r²SCAN single point, 2 runs (11 atoms): 9 s (64 k-points) and 20 s (288 k-points) on 4 vCPUs (AMD EPYC).", "r²SCAN single point with band energies (11 atoms, 64 k-points, bands at 137 k-points): 9 s on 16 vCPUs (AMD EPYC).", "r²SCAN single point with band energies (11 atoms, 64 k-points, bands at 21 k-points): 12 s on 4 vCPUs (AMD EPYC).", "r²SCAN+SOC single point with band energies, 2 runs (11 atoms, 64 k-points): 8 s (bands at 89 k-points) and 23 s (bands at 113 k-points) on 16 vCPUs.", "BoltzTraP2, band interpolation and Boltzmann transport (11 atoms, 7 bands, 162 irreducible k-points): 6 s on 4 vCPUs (AMD EPYC).", "BoltzTraP2, band interpolation and search for valleys (11 atoms, 7 bands, 162 irreducible k-points): 2 s on 4 vCPUs (AMD EPYC).", "Together these used 14 vCPU-minutes."]}}